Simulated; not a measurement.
{"formula": "MnSc2TiO6", "space_group": "P2_1/c", "property": "phonon spectrum", "method": {"name": "harmonic phonons by finite displacements in r²SCAN+U", "program": "Our DFT code for the forces and phonopy 4.13 for the interpolation, with our own scripts for the force constants and sums", "known_error": "In our tests of r²SCAN, 11 of 136 crystals with a measured structure had an imaginary mode, and in 7 crystals whose lowest mode was at 20i to 73i cm⁻¹, VASP's lay within 9 cm⁻¹ of it."}, "notes": ["The force constants are from frozen waves at 8 distinct wavevectors, on a superlattice that is at least 10 Å across.", "The LO–TO splitting is from Born charges and ε∞ found by perturbation theory in our DFT code with PBEsol+U, on the crystal as relaxed in PBEsol+U, with a U of 3.9 eV on Mn, so the longitudinal modes and the highest frequency are less sure than the rest.", "The optical frequencies at Γ are without the shift of the longitudinal modes.", "The zone's boundary is listed only where a wave doubles the cell.", "The dispersion's lines are in the reciprocal axes of the conventional cell, and run from Γ up to the wave that doubles the primitive cell. A point with * is interpolated, which is least sure for the lowest branches, and can make a real mode imaginary. At ζ = 0 the longitudinal modes have their shift for that direction. A mode with * that lies below the lowest calculated one may be the interpolation's own error.", "A negative frequency is an imaginary one.", "Wavevectors q are in the reciprocal axes of the conventional cell.", "The remaining notes are on the crystal's structure and ground state.", "In our tests on oxides of divalent Mn or Ni, the gap in r²SCAN with a U was mostly too narrow, by up to 1.8 eV.", "r²SCAN+U can choose the wrong magnetic order, or give one to a crystal that really has none."], "caution": "Some of these results are doubtful; see the notes after them.", "structure": {"cell": {"a": 5.129, "b": 5.426, "c": 9.223, "beta": 122.31}, "sites": [["Mn", "2a", 0, 0, 0], ["Sc", "4e", 0.2103, 0.0557, 0.7287], ["Ti", "2d", 0.5, 0, 0.5], ["O", "4e", 0.1364, 0.1745, 0.4507], ["O", "4e", 0.2236, 0.7068, 0.3977], ["O", "4e", 0.4213, 0.0921, 0.2724]], "relaxed_in": "r²SCAN+U (U = 1.7 eV on Mn and 1.4 eV on Ti)", "starting_structure": "a calculated one from the Open Quantum Materials Database"}, "values": {"has_imaginary_modes": true, "most_imaginary_frequency_cm-1": -78, "most_imaginary_at": "q = (1/2, 0, 0)", "highest_frequency_cm-1": 736, "optical_frequencies_at_gamma_cm-1": [-73, 39, 90, 93, 109, 153, 158, 159, 170, 187, 196, 200, 215, 224, 224, 226, 254, 265, 274, 277, 296, 313, 316, 321, 327, 331, 343, 348, 356, 360, 363, 365, 402, 414, 417, 423, 424, 428, 442, 453, 460, 468, 478, 497, 499, 507, 510, 524, 525, 577, 596, 601, 612, 619, 626, 688, 698], "highest_longitudinal_frequency_at_gamma_cm-1": 735, "frequencies_at_zone_boundary_cm-1": {"q = (1/2, 0, 0)": [-78, 65, 86, 100, 101, 122, 135, 152, 158, 159, 167, 169, 177, 189, 195, 207, 220, 248, 249, 250, 259, 275, 288, 289, 290, 303, 320, 332, 334, 337, 351, 361, 366, 373, 374, 374, 407, 408, 411, 413, 435, 441, 460, 464, 478, 482, 483, 494, 497, 515, 527, 565, 588, 589, 599, 633, 677, 709, 714, 720], "q = (0, 1/2, 0)": [-33, -33, 82, 82, 89, 89, 131, 131, 159, 159, 174, 174, 206, 206, 216, 216, 238, 238, 253, 253, 259, 259, 280, 280, 303, 303, 318, 318, 334, 334, 354, 354, 368, 368, 397, 397, 417, 417, 424, 424, 444, 444, 448, 448, 474, 474, 501, 501, 506, 506, 558, 558, 599, 599, 601, 601, 671, 671, 717, 717], "q = (1/2, 1/2, 1/2)": [-19, -19, 85, 85, 87, 87, 137, 137, 158, 158, 190, 190, 204, 204, 215, 215, 226, 226, 226, 226, 265, 265, 269, 269, 293, 293, 295, 295, 357, 357, 361, 361, 377, 377, 400, 400, 418, 418, 425, 425, 444, 444, 454, 454, 468, 468, 486, 486, 524, 524, 577, 577, 590, 590, 622, 622, 632, 632, 712, 712], "q = (1/2, 0, 1/2)": [7, 7, 72, 72, 104, 104, 128, 128, 137, 137, 181, 181, 201, 201, 219, 219, 229, 229, 249, 249, 265, 265, 283, 283, 290, 290, 319, 319, 346, 346, 361, 361, 369, 369, 385, 385, 403, 403, 411, 411, 439, 439, 456, 456, 476, 476, 490, 490, 501, 501, 547, 547, 595, 595, 615, 615, 692, 692, 721, 721], "q = (0, 1/2, 1/2)": [35, 35, 83, 83, 102, 102, 116, 116, 151, 151, 183, 183, 187, 187, 228, 228, 239, 239, 255, 255, 268, 268, 287, 287, 310, 310, 322, 322, 332, 332, 347, 347, 364, 364, 383, 383, 408, 408, 431, 431, 440, 440, 461, 461, 468, 468, 497, 497, 505, 505, 558, 558, 594, 594, 603, 603, 683, 683, 707, 707], "q = (1/2, 1/2, 0)": [50, 50, 79, 79, 126, 126, 141, 141, 160, 160, 185, 185, 194, 194, 207, 207, 225, 225, 235, 235, 260, 260, 268, 268, 283, 283, 303, 303, 365, 365, 372, 372, 377, 377, 396, 396, 406, 406, 430, 430, 442, 442, 454, 454, 464, 464, 489, 489, 515, 515, 573, 573, 598, 598, 620, 620, 636, 636, 711, 711], "q = (0, 0, 1/2)": [61, 61, 81, 81, 90, 90, 110, 110, 125, 125, 161, 161, 199, 199, 217, 217, 233, 233, 236, 236, 271, 271, 283, 283, 296, 296, 325, 325, 345, 345, 349, 349, 391, 391, 400, 400, 413, 413, 433, 433, 448, 448, 455, 455, 475, 475, 507, 507, 516, 516, 559, 559, 589, 589, 612, 612, 655, 655, 694, 694]}, "dispersion_cm-1": {"(ζ, 0, 0)": {"ζ = 0": [-73, 0, 0, 0, 39, 90, 93, 128, 155, 158, 159, 170, 187, 196, 200, 215, 224, 225, 226, 254, 274, 277, 296, 302, 313, 321, 325, 327, 343, 348, 356, 358, 360, 363, 390, 407, 414, 417, 423, 428, 442, 453, 460, 468, 472, 490, 499, 507, 510, 524, 525, 573, 586, 596, 601, 611, 619, 688, 698, 730], "ζ = 1/4*": [-89, 61, 68, 84, 90, 103, 110, 132, 157, 165, 173, 182, 186, 189, 196, 205, 223, 227, 237, 248, 268, 273, 277, 286, 295, 309, 317, 325, 347, 357, 358, 365, 371, 380, 381, 398, 405, 411, 419, 420, 439, 442, 452, 468, 469, 474, 492, 502, 510, 512, 529, 579, 580, 593, 594, 626, 654, 695, 704, 729], "ζ = 1/2": [-78, 65, 86, 100, 101, 122, 135, 152, 158, 159, 167, 169, 177, 189, 195, 207, 220, 248, 249, 250, 259, 275, 288, 289, 290, 303, 320, 332, 334, 337, 351, 361, 366, 373, 374, 374, 407, 408, 411, 413, 435, 441, 460, 464, 478, 482, 483, 494, 497, 515, 527, 565, 588, 589, 599, 633, 677, 709, 714, 720]}, "(0, ζ, 0)": {"ζ = 0": [-73, 0, 0, 0, 77, 90, 96, 109, 153, 159, 165, 184, 187, 196, 200, 215, 224, 224, 226, 254, 265, 277, 296, 308, 313, 316, 321, 331, 332, 348, 349, 356, 360, 363, 365, 402, 414, 423, 424, 428, 438, 453, 460, 463, 478, 497, 499, 507, 507, 524, 525, 572, 577, 596, 611, 619, 626, 688, 698, 723], "ζ = 1/4*": [-44, 49, 61, 65, 85, 96, 112, 129, 140, 160, 172, 173, 186, 195, 212, 225, 227, 231, 234, 253, 254, 273, 280, 297, 307, 312, 321, 324, 329, 344, 351, 361, 365, 369, 391, 397, 413, 418, 423, 431, 434, 448, 450, 461, 475, 484, 494, 504, 505, 519, 538, 580, 581, 590, 610, 610, 648, 685, 705, 722], "ζ = 1/2": [-33, -33, 82, 82, 89, 89, 131, 131, 159, 159, 174, 174, 206, 206, 216, 216, 238, 238, 253, 253, 259, 259, 280, 280, 303, 303, 318, 318, 334, 334, 354, 354, 368, 368, 397, 397, 417, 417, 424, 424, 444, 444, 448, 448, 474, 474, 501, 501, 506, 506, 558, 558, 599, 599, 601, 601, 671, 671, 717, 717]}, "(0, 0, ζ)": {"ζ = 0": [0, 0, 0, 39, 85, 90, 93, 127, 154, 158, 159, 170, 196, 198, 200, 215, 224, 226, 227, 254, 274, 275, 277, 296, 313, 321, 324, 327, 343, 348, 356, 356, 360, 363, 379, 414, 417, 422, 423, 428, 442, 453, 460, 468, 477, 494, 499, 507, 510, 524, 525, 577, 596, 601, 611, 611, 619, 663, 688, 698], "ζ = 1/4*": [45, 47, 50, 52, 90, 93, 98, 125, 132, 143, 151, 183, 191, 198, 211, 217, 220, 228, 248, 250, 266, 274, 275, 278, 300, 319, 326, 331, 341, 346, 351, 355, 369, 377, 392, 406, 418, 419, 425, 430, 445, 452, 459, 463, 469, 487, 504, 509, 511, 522, 537, 580, 581, 599, 608, 612, 639, 662, 690, 697], "ζ = 1/2": [61, 61, 81, 81, 90, 90, 110, 110, 125, 125, 161, 161, 199, 199, 217, 217, 233, 233, 236, 236, 271, 271, 283, 283, 296, 296, 325, 325, 345, 345, 349, 349, 391, 391, 400, 400, 413, 413, 433, 433, 448, 448, 455, 455, 475, 475, 507, 507, 516, 516, 559, 559, 589, 589, 612, 612, 655, 655, 694, 694]}}, "density_of_states": {"bin_width_cm-1": 40, "percent_of_modes": [1, 4, 5, 5, 7, 8, 7, 7, 7, 8, 9, 8, 7, 2, 5, 4, 2, 4, 1], "percent_imaginary": 1.0}, "mean_frequency_cm-1": null, "zero_point_energy_meV_per_atom": null, "vibrational_entropy_J_per_K_mol_atoms": null, "isochoric_heat_capacity_J_per_K_mol_atoms": null}, "ground_state": {"method": "r²SCAN+U", "program": "our DFT code", "energy_above_hull_meV_per_atom": 74, "magnetic_order": "antiferromagnetic"}, "notes_on_the_results": {"notes": ["There are imaginary modes at 4 of the 8 wavevectors that were calculated. The lowest calculated mode is 78i cm⁻¹ at q = (1/2, 0, 0). It has 51% of its kinetic energy on O, 37% on Sc and 12% on Mn. O moves furthest. So the crystal would distort at 0 K, unless zero-point motion prevents it. Heat can make such a structure stable, which harmonic phonons can't show.", "The sums over the modes don't count as values, since they need every mode to be real. With every imaginary mode, which is 1.0% of all, taken as a real one of the same size, the sums over the zone give a mean frequency of 351 cm⁻¹, a zero-point energy of 65.4 meV per atom, and at 298 K an entropy of 19.4 and a heat capacity of 19.3 J/(K·mol of atoms).", "The forces are those of its calculated antiferromagnetic order at 0 K."]}, "run_times": {"this_property": ["Our DFT code, r²SCAN+U single point, 146 runs (spin-polarised): from 46 s (40 atoms, 64 k-points) to 5.7 min (80 atoms, 32 k-points) on 16 vCPUs, summing to 6.0 h.", "Our DFT code, PBEsol+U single point (40 atoms, 24 k-points, spin-polarised): 25 s on 4 vCPUs (Intel Xeon).", "Our DFT code, PBEsol+U single point (40 atoms, 96 k-points, spin-polarised): 39 s on 16 vCPUs (Intel Xeon).", "Our DFT code, PBEsol+U relaxation (40 atoms, 24 k-points, spin-polarised, 7 steps): 18 s on 16 vCPUs (AMD EPYC).", "Our DFT code, PBEsol+U single point with band energies, 3 runs (40 atoms, 96 k-points, spin-polarised): from 31 s (bands at 20 k-points) to 42 s (bands at 73 k-points) on 16 vCPUs (Intel Xeon), summing to 1.8 min.", "Our DFT code, PBEsol+U DFPT permittivity and Born charges with their ground state (40 atoms, 36 k-points, further k-points of its own for the field's response, spin-polarised): 6.4 min on 16 vCPUs (Intel Xeon).", "phonopy, phonon spectrum and thermal properties from given force constants (20 atoms): 6 s on 4 vCPUs (AMD EPYC).", "phonopy, phonon density of states from given force constants (20 atoms): 3 s on 4 vCPUs (AMD EPYC).", "phonopy, phonon dispersion from given force constants (20 atoms): 1 s on 4 vCPUs (AMD EPYC).", "Together these used 98 vCPU-hours."]}}